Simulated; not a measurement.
{"formula": "LaMgRu2Ge2", "space_group": "P4mm", "property": "relaxed structure and formation energy", "method": {"name": "r²SCAN", "program": "dft", "known_error": "On alloys and other crystals with few anions or none in our tests, it missed measured formation enthalpies by 0.05 eV per atom and volumes by 1.5% on average. Its competing phases and elements may have used any of our builds. Put on one zero, their energies agreed within 0.13 meV per atom in nine of ten, but about one magnetic run in fifty ended in another state."}, "notes": ["A learned potential took the relaxation's first steps, and DFT finished it. No distortion of lower symmetry was looked for, except any that an order of spins or orbitals brings, so the crystal may be unstable against one.", "The hull is built from a list of measured and predicted phases of these elements, in the same method. Most of those were relaxed by a learned potential and then loosely by DFT, which in a few left the potential's cell as it was.", "In our tests the cohesive energies of 22 transition metals missed by 0.4 eV per atom on average, and a compound carries its elements' errors in proportion.", "The states at the Fermi level are averaged over about 0.1 eV.", "A label such as Ge1 counts that element's sites, in the structure's order.", "Our list of phases has no other structure of this formula, so none was compared."], "values": {"formation_energy_eV_per_atom": -0.578, "energy_above_hull_meV_per_atom": 47, "cohesive_energy_eV_per_atom": 4.91, "band_gap_eV": 0.0, "states_at_fermi_level_per_eV_per_atom": 0.38, "unenhanced_sommerfeld_coefficient_mJ_per_K2_per_mol_of_atoms": 0.89, "density_g_per_cm3": 7.08, "volume_Å3_per_atom": 19.96, "magnetic_order": "none", "dimensions_of_bonding": 3, "is_polar": true, "nearest_neighbours_Å": {"Ru–Ge": 2.45, "Mg–Ru": 2.83, "La–Ru": 3.08}, "neighbours": {"La": "4 Ru at 3.08 Å, 6 Ge (1 at 3.09, 4 at 3.18 and 1 at 3.37 Å) and 4 Mg at 3.88 Å", "Mg": "4 Ru at 2.83 Å, 6 Ge (4 at 3.12, 1 at 3.14 and 1 at 3.32 Å) and 4 La at 3.88 Å", "Ru": "4 Ge (2 at 2.45 and 2 at 2.51 Å), 2 Mg at 2.83 Å, 4 Ru at 3.04 Å and 2 La at 3.08 Å", "Ge1": "4 Ru at 2.45 Å, 1 La at 3.09 Å and 4 Mg at 3.12 Å [1 more La at 3.37 Å]", "Ge2": "4 Ru at 2.51 Å, 2 Mg at 3.14 and 3.32 Å and 4 La at 3.18 Å"}, "shortest_distances_of_other_pairs_Å": {"Ge–Ge": 3.91}, "lowest_mixture_of_other_formulas": [{"formula": "LaRu2Ge2", "space_group": "I4/mmm", "share_of_atoms": 0.675, "formation_energy_eV_per_atom": -0.738, "structure_is_from": "the Materials Project"}, {"formula": "Mg3Ru2", "space_group": "P4_132", "share_of_atoms": 0.159, "formation_energy_eV_per_atom": -0.138, "structure_is_from": "the Materials Project"}, {"formula": "La4Mg5Ge6", "space_group": "Cmc2_1", "share_of_atoms": 0.119, "formation_energy_eV_per_atom": -0.749}, {"formula": "Mg2Ge", "space_group": "Fm-3m", "share_of_atoms": 0.048, "formation_energy_eV_per_atom": -0.351, "structure_is_from": "the Materials Project"}], "energy_above_that_mixture_meV_per_atom": 47}, "structure": {"cell": {"a": 4.303, "c": 6.468}, "sites": [["La", "1a", 0, 0, 0], ["Mg", "1b", 0.5, 0.5, 0.3731], ["Ru", "2c", 0.5, 0, 0.6583], ["Ge", "1a", 0, 0, 0.4784], ["Ge", "1b", 0.5, 0.5, 0.8591]], "relaxed_in": "r²SCAN", "before_relaxation": {"source": "a calculated one from the Open Quantum Materials Database", "space_group": "P4mm", "cell": {"a": 4.326, "c": 6.454}, "sites": [["La", "1a", 0, 0, 0], ["Mg", "1b", 0.5, 0.5, 0.3686], ["Ru", "2c", 0.5, 0, 0.6608], ["Ge", "1a", 0, 0, 0.4758], ["Ge", "1b", 0.5, 0.5, 0.8665]]}}, "notes_on_the_results": {"notes": ["The formation energy is relative to double hcp La, hcp Mg, hcp Ru and diamond Ge.", "No lower state came from starting with parallel spins."]}, "run_times": {"relaxation_and_ground_state": ["The learned potential PET-MAD, first guess at the structure, which DFT may not use (6 atoms): 17 s on 4 vCPUs (AMD EPYC).", "r²SCAN single point, 5 runs (6 atoms): from 8 s (72 k-points, spin-polarised) to 17 s (720 k-points) on 4 vCPUs (AMD EPYC), summing to 63 s.", "r²SCAN relaxation (6 atoms, 288 k-points, 6 steps): 16 s on 4 vCPUs (AMD EPYC).", "r²SCAN single point with band energies (6 atoms, 384 k-points, bands at 186 k-points): 17 s on 4 vCPUs (AMD EPYC).", "Together these used 7.5 vCPU-minutes."]}}